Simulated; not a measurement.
{"formula": "Ca2LaNbO6", "space_group": "Pc", "property": "point defect", "of": {"defect": "Li on Ca's site", "site": ["Ca", "2a", 0.2284, 0.2478, 0.7461]}, "method": {"name": "HSE06 supercell at one k-point, with the atoms held where r²SCAN left them after a search in PBEsol, and corrected for its size", "program": "VASP 6.6.1, with our DFT code for the band gap and the permittivities, and pydefect 0.10.1 for the correction"}, "notes": ["Each charge's spin was chosen at a k-point that splits degenerate levels, and in PBEsol unless another came close there, so a higher one may be the true one. This Li has no valence electron left to give once the defect's charge is −1, so at +1 the further holes are on the host's atoms. Only the nearest neighbours are listed, so longer bonds may be left out.", "The remaining notes are on the crystal's structure and ground state.", "In a wide-gap oxide of Ti, V, Nb, Ta, Mo or W, the gap in r²SCAN is typically 0 to 15% below the measured edge of absorption, by our tests."], "caution": "Some of these results are doubtful; see the notes after them.", "structure": {"cell": {"a": 5.658, "b": 5.903, "c": 9.924, "beta": 124.66}, "sites": [["Ca", "2a", 0, 0.1942, 0], ["Ca", "2a", 0.2284, 0.2478, 0.7461], ["La", "2a", 0.461, 0.3036, 0.4913], ["Nb", "2a", 0.7265, 0.2474, 0.2437], ["O", "2a", 0.0674, 0.0676, 0.2998], ["O", "2a", 0.3893, 0.4273, 0.1934], ["O", "2a", 0.4823, 0.0314, 0.6762], ["O", "2a", 0.617, 0.2978, 0.0165], ["O", "2a", 0.8454, 0.1949, 0.4751], ["O", "2a", 0.9694, 0.4706, 0.8139]], "relaxed_in": "r²SCAN", "starting_structure": "a guess, made by putting other elements into another crystal's structure, and relaxing or resizing it with learned potentials"}, "values": {"host_band_gap_eV": 5.1, "stable_charges": [3, 2, 1, -1], "transition_levels": [{"charges": "+3/+2", "above_valence_band_eV": 0.72, "below_conduction_band_eV": 4.38}, {"charges": "+2/+1", "above_valence_band_eV": 1.01, "below_conduction_band_eV": 4.09}, {"charges": "+1/-1", "above_valence_band_eV": 1.2, "below_conduction_band_eV": 3.9}]}, "ground_state": {"method": "r²SCAN", "program": "our DFT code", "energy_above_hull_meV_per_atom": 0, "magnetic_order": "none"}, "notes_on_the_results": {"notes": ["Charges from +3 to −1 were calculated, in a supercell of 80 atoms whose images lie 11.3 Å apart. There, at one mean-value k-point, away from Γ, VASP relaxed 18 defect structures with PBEsol, and then, with r²SCAN, the best at each charge that the defect held. A relaxation stops, often at its first step in the second functional, once it is predicted to gain under 4 meV more in the first or 8 meV in the second, and that gain is counted. One that runs out of steps may have up to 50 meV left. The size correction (after Kumagai and Oba) uses a static permittivity of 25 to 46 by axis. Of two sites it is on the one that is lowest at a charge of −1, by 0.21 eV in PBEsol. Its other charges were started only there, and on another site its levels may differ.", "VASP then ran HSE06 on five of the defect's structures and on the perfect cell, with the atoms held. Those are the states that were stable in r²SCAN or might become so, and the hybrid hasn't tested any other charge. The valence-band top is the perfect cell's highest level, moved by r²SCAN's step from its k-point to the true top, and the gap of 5.1 eV is HSE06's by our DFT code.", "As the Fermi level rises through the gap, the defect's charge goes from +3 to +2, then +1, then −1. (+3/+2) lies 0.72 eV above the valence-band top and 4.38 eV below the conduction-band bottom. (+2/+1) lies 1.01 eV above the valence-band top and 4.09 eV below the conduction-band bottom. (+1/−1) lies 1.20 eV above the valence-band top and 3.90 eV below the conduction-band bottom. It takes more than one electron at once (negative U), and there the charge 0 lies 0.45 eV higher.", "Counting from the valence-band top, the study from r²SCAN's energies, in the same gap, has (+3/+2) at 0.81 eV; (+2/+1) at 0.98 eV; (+1/−1) at 1.07 eV.", "At a charge of −1, it has 6 O at 2.09 to 2.38 Å, where Ca had 6 O at 2.27 to 2.33 Å. At a charge of +1, it has 5 O at 1.95 to 2.20 Å, where Ca had 6 O at 2.27 to 2.33 Å (of which 1 O is now 2.65 Å away), and lies 0.4 Å off the site, and one O atom has moved 1.2 Å off its site, and two O have formed a bond of 1.51 Å. At a charge of +2, with one unpaired electron and 90% of the atoms' spin on two O, it has 5 O at 1.92 to 2.22 Å, where Ca had 6 O at 2.27 to 2.33 Å (of which 1 O is now 2.67 Å away), and lies 0.5 Å off the site, and one O atom has moved 1.3 Å towards the defect's site, and two O have formed a bond of 1.35 Å. At a charge of +3, with two unpaired electrons and 89% of the atoms' spin on four O, it has 5 O at 1.92 to 2.22 Å, where Ca had 6 O at 2.27 to 2.33 Å (of which 1 O is now 2.59 Å away), and lies 0.5 Å off the site, and one O atom has moved 1.3 Å towards the defect's site, and two O have formed a bond of 1.36 Å.", "At a charge of +3, HSE06 leaves a force of 1.8 eV/Å, net of any in the perfect cell, on an atom, so that state might gain up to some tenths of an eV by relaxing.", "In the study in r²SCAN, the last hole at a charge of +3 is bound hardly more deeply, if at all, than one that traps itself in the perfect crystal, which gains 0.72 eV with its self-interaction avoided. So it may belong or pass to the host, and that charge may not be stable. In such a compound of Nb, HSE06's gap may be too wide as well as too narrow, and the levels' depths err with it."], "on_the_method": {"known_error": "Only two deep acceptors' levels were checked, which were 0.06 and 0.13 eV deeper than measured."}}, "run_times": {"this_property": ["Our DFT code, r²SCAN single point (20 atoms, 36 k-points): 14 s on 4 vCPUs (AMD EPYC).", "Our DFT code, HSE06 single point with band energies (20 atoms, 24 k-points, bands at 3 k-points): 99 s on 16 vCPUs (AMD EPYC).", "Our DFT code, r²SCAN single point with band energies (20 atoms, 80 k-points, bands at 4 k-points): 27 s on 4 vCPUs (AMD EPYC).", "Our DFT code, r²SCAN DFPT Γ-point phonons, permittivity and Born charges with their ground state (20 atoms, 36 k-points, further k-points of its own for the field's response): 48 s on 16 vCPUs (AMD EPYC).", "pydefect, finite-size charge corrections, 32 runs: 2 to 4 s each on 4 vCPUs, summing to 1.7 min.", "Its runs, timed or not, include those on the perfect crystal, and the semilocal search for the defect's structures."]}}